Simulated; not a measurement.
{"formula": "BaMoO4", "space_group": "Pnma", "property": "relaxed structure and formation energy", "method": {"name": "r²SCAN", "program": "dft", "known_error": "On oxides and halides in our tests, it missed measured formation enthalpies by 0.07 eV per atom and volumes by 1% on average. Its competing phases and elements may have used any of our builds. Put on one zero, their energies agreed within 0.13 meV per atom in nine of ten, but about one magnetic run in fifty ended in another state."}, "notes": ["The hull is built from a list of measured and predicted phases of these elements, in the same method. Most of those were relaxed by a learned potential and then loosely by DFT, which in a few left the potential's cell as it was.", "In our tests the cohesive energies of 22 transition metals missed by 0.4 eV per atom on average, and a compound carries its elements' errors in proportion.", "A label such as O1 counts that element's sites, in the structure's order.", "The formation energy is relative to bcc Ba, bcc Mo and O₂ molecules.", "In a wide-gap oxide of Ti, V, Nb, Ta, Mo or W, the gap in r²SCAN is typically 0 to 15% below the measured edge of absorption, by our tests."], "caution": "Some of these results are doubtful; see the notes after them.", "values": {"formation_energy_eV_per_atom": -2.72, "energy_above_hull_meV_per_atom": 41, "cohesive_energy_eV_per_atom": 5.89, "band_gap_eV": 4.8, "gap_is_direct": true, "least_direct_gap_eV": 4.8, "density_g_per_cm3": 4.82, "volume_Å3_per_atom": 17.07, "magnetic_order": "none", "dimensions_of_bonding": 3, "is_polar": false, "nearest_neighbours_Å": {"Mo–O": 1.76, "Ba–O": 2.65}, "neighbours": {"Ba": "10 O at 2.65 to 3.37 Å [2 more O at 3.52 Å]", "Mo": "4 O (2 at 1.76 and 2 at 1.77 Å) [MoO₄ tetrahedron]", "O1": "1 Mo at 1.76 Å and 3 Ba (1 at 2.72 and 2 at 3.37 Å)", "O2": "1 Mo at 1.76 Å and 1 Ba at 2.65 Å", "O3": "1 Mo at 1.77 Å and 3 Ba (1 at 2.80, 1 at 2.93 and 1 at 3.13 Å)"}, "shortest_distances_of_other_pairs_Å": {"Ba–Mo": 3.77}, "lowest_mixture_of_other_formulas": [{"formula": "Ba3Mo2O9", "space_group": "R-3c", "share_of_atoms": 0.667, "formation_energy_eV_per_atom": -2.788, "structure_is_by_analogy": true}, {"formula": "BaMo3O10", "space_group": "P2_1/c", "share_of_atoms": 0.333, "formation_energy_eV_per_atom": -2.359, "structure_is_from": "the Materials Project"}], "energy_above_that_mixture_meV_per_atom": -75}, "measured": ["Measured on BaMoO4 (I41/a): band gap 4.43 eV (Urbach fit of absorption edge).", "Measured on BaMoO4 (scheelite, I41/a): density 4.975 g/cm³.", "Measured on BaMoO4 (I41/a): formation enthalpy -373.8 kcal/mol, or -2.702 eV/atom (298 K).", "Measured on BaMoO4 (I41/a): formation enthalpy -370 kcal/mol, or -2.67 eV/atom (298 K).", "Measured on BaMoO4 (I41/a): formation enthalpy -373.8 kcal/mol (298 K).", "Measured on BaMoO4 (scheelite, I41/a): optical gap 4.47 eV (powder, ball-milled 30 min at 850 rpm, crystallite size 27 nm, UV-Vis absorption).", "Measured on BaMoO4 (scheelite, I41/a): optical gap 4.3 eV (powder, solid-state synthesis at 900 C, crystallite size 154 nm, UV-Vis absorption).", "Measured on BaMoO4 (scheelite, I41/a): optical gap 4.5 eV (powder, ball-milled 5 h at 500 rpm, crystallite size 24 nm, UV-Vis absorption).", "Measured on BaMoO4 (I41/a): optical gap 4.43 eV (at an unstated temperature, by optical absorption, on a single crystal).", "Measured on BaMoO4 (I41/a): volume 16.67 Å³/atom (298 K, diffraction)."], "structure": {"cell": {"a": 9.087, "b": 5.952, "c": 7.575}, "sites": [["Ba", "4c", 0.1812, 0.25, 0.1612], ["Mo", "4c", 0.0551, 0.25, 0.6866], ["O", "4c", 0.1896, 0.25, 0.5201], ["O", "4c", 0.3752, 0.25, 0.9008], ["O", "8d", 0.0764, 0.0057, 0.8179]], "relaxed_in": "r²SCAN", "before_relaxation": {"source": "a guess, made by putting other elements into another crystal's structure, and relaxing or resizing it with learned potentials", "space_group": "Pnma", "cell": {"a": 9.026, "b": 6.007, "c": 7.534}, "sites": [["Ba", "4c", 0.1806, 0.25, 0.1664], ["Mo", "4c", 0.0596, 0.25, 0.6862], ["O", "4c", 0.202, 0.25, 0.5271], ["O", "4c", 0.3828, 0.25, 0.9136], ["O", "8d", 0.0769, 0.0082, 0.8192]]}}, "notes_on_the_results": {"notes": ["A learned potential took the relaxation's first steps, and DFT finished it. Its relaxation looked for no distortion of lower symmetry, except any that an order of spins or orbitals brings. A separate calculation of its harmonic phonons, in the same method, gave an imaginary mode. That may mean that the crystal would distort at 0 K. These values are for the structure as given.", "Through its 10 O, Ba shares edges with 8 Ba and 3 Mo, and corners with 2 Ba and 4 Mo. Through its 4 O, Mo shares edges with 3 Ba, and corners with 4 Ba.", "The crystal lies 41 meV per atom above another structure of this formula, a measured one (COD 2300459) in space group I4_1/a. That structure has a formation energy of −2.761 eV per atom and 16.8 Å³ per atom, and is listed with 12 atoms in its primitive cell. On its own mesh of k-points, that structure's gap is 4.5 eV in r²SCAN.", "No moments survive from a start with parallel spins.", "The band gap is direct, at Γ. The conduction bands are as low at a point near k = (0, 0, 0.18), to within 0.01 eV. Here k is in the reciprocal axes of the conventional cell."]}, "run_times": {"relaxation_and_ground_state": ["The learned potential PET-MAD, first guess at the structure, which DFT may not use (24 atoms): 14 s on 4 vCPUs (Intel Xeon).", "r²SCAN single point (24 atoms, 24 k-points, spin-polarised): 24 s on 4 vCPUs (AMD EPYC).", "r²SCAN single point (24 atoms, 96 k-points): 11 s on 16 vCPUs (AMD EPYC).", "r²SCAN relaxation (24 atoms, 24 k-points, 10 steps): 22 s on 16 vCPUs (AMD EPYC).", "r²SCAN single point with band energies (24 atoms, 24 k-points, bands at 57 k-points): 14 s on 16 vCPUs (AMD EPYC).", "r²SCAN single point with band energies (24 atoms, 24 k-points, bands at 11 k-points): 18 s on 4 vCPUs (AMD EPYC).", "Together these used 16 vCPU-minutes."]}}